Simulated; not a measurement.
{"formula": "Zr3Ru2Zn", "space_group": "P4/mmm", "property": "orbital make-up of the electronic states", "method": {"name": "r²SCAN, with Löwdin's projections of the states", "program": "our DFT code", "known_error": "In our tests on 61 crystals, our DFT code and VASP agreed within 0.05 eV on a centre and 1 point on a share nine times in ten, but another choice of orbitals often changes a share by 10 to 60% of itself, and typically moves a centre by 0.1 eV, or by 0.3 for an early metal's d and 0.7 for a metal's p."}, "notes": ["Our DFT code projects the states on free atoms' orbitals, made orthogonal by Löwdin's method, and our own script averages over energy, so counts and shares are approximate.", "A shell's centre is the mean energy of the middle 80% of its filled states, over all its element's atoms, and its marks are the means around their 10% and 90% points. Its count includes its share of the bonds, so a formally empty shell has one too.", "In our tests against measurement (in arXiv:1505.05245 and arXiv:2007.11150), r²SCAN put the d states of Zn and Cd 1.6 to 3.2 eV too high.", "Energies are from the Fermi level, and states are counted down to −12 eV, or −17 for Zr 4d and Zn 3d. A shell may have gaps between its marks, so its centre is a mean and needn't be a level. Weight in a distant band can pull a mark far out, and the centre too.", "Densities of states are of both spins, and are converged to about 5%, except beside narrow peaks and in dips. Those at the Fermi level are averaged over about 0.1 eV, so beside a steep edge they take in its tail.", "The rest of the states lies in shells that aren't named, such as most elements' outer s, or in no orbital, as between the atoms. Most metals' empty p shells aren't projected on, so their neighbours' counts and shares take in part of that weight."], "values": {"filled_shells": {"Zr 4d": {"electrons_per_atom": 3.1, "centre_eV": -2.57, "lower_mark_eV": -4.6, "upper_mark_eV": -0.6}, "Ru 4d": {"electrons_per_atom": 7.4, "centre_eV": -2.84, "lower_mark_eV": -4.1, "upper_mark_eV": -1.6}, "Zn 3d": {"electrons_per_atom": 9.9, "centre_eV": -7.44, "lower_mark_eV": -7.6, "upper_mark_eV": -7.3}}, "states_at_the_fermi_level_per_eV_per_atom": 0.23, "mean_states_per_eV_per_atom_in_ranges_from_the_fermi_level": {"−1.5 to 0 eV": 0.53, "−0.3 to 0 eV": 0.17, "0 to 0.3 eV": 0.38, "0 to 1.5 eV": 1.0}, "shares_at_the_fermi_level_percent": {"Zr 4d": 56, "Ru 4d": 23, "the rest": 20}, "states_at_the_fermi_level_per_eV_per_atom_of_its_element": {"Zr 4d": 0.25, "Ru 4d": 0.16, "Zn 3d": 0.006}}, "structure": {"cell": {"a": 3.278, "c": 9.856}, "sites": [["Zr", "1a", 0, 0, 0], ["Zr", "2g", 0, 0, 0.328], ["Ru", "2h", 0.5, 0.5, 0.1652], ["Zn", "1d", 0.5, 0.5, 0.5]], "relaxed_in": "r²SCAN", "starting_structure": "a calculated one from the Open Quantum Materials Database"}, "ground_state": {"method": "r²SCAN", "program": "our DFT code", "energy_above_hull_meV_per_atom": 12, "magnetic_order": "none"}, "notes_on_the_results": {"notes": ["Within 1.5 eV of the Fermi level the density of states, per eV and atom and averaged over about 0.1 eV, is highest (1.51) at +1.30 eV. Within 1.5 eV of the Fermi level it is lowest (0.15) at −0.15 eV."]}, "run_times": {"this_property": ["Our DFT code, r²SCAN single point with density of states (6 atoms, 484 k-points, 2,800-point k-mesh for the density of states): 32 s on 4 vCPUs (AMD EPYC)."]}}